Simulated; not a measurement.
{"formula": "ScMgIr2Ga2", "space_group": "P-3m1", "property": "plasma frequency and Fermi velocity", "method": {"name": "r²SCAN", "program": "The DFT code and BoltzTraP2 26.3.1", "known_error": "In our tests on 28 metals, its plasma frequencies missed the measured ones by 13% in the median and were mostly too high, most of all in the magnets Fe and FeSn, at 1.7 and 2.6 times the measured."}, "notes": ["BoltzTraP2 interpolated the bands from 231 irreducible k-points. The sums over the Fermi surface are at 300 K, without spin–orbit coupling. The plasma frequency is Drude's, unscreened. All electrons are taken to have one mean free path λ, which isn't calculated. Correlations that make electrons heavier are left out."], "structure": {"cell": {"a": 4.341, "c": 5.797}, "sites": [["Sc", "1a", 0, 0, 0], ["Mg", "1b", 0, 0, 0.5], ["Ir", "2d", "1/3", "2/3", 0.299], ["Ga", "2d", "1/3", "2/3", 0.7613]], "relaxed_in": "r²SCAN", "starting_structure": "a calculated one from the Alexandria database"}, "values": {"plasma_frequency_eV": 4.45, "rms_fermi_velocity_1e5_m_per_s": 7.31, "resistivity_times_mean_free_path_1e-16_ohm_m2": 19.5, "lowest_plasma_frequency_eV": 3.33, "highest_plasma_frequency_eV": 4.91, "resistivity_times_mean_free_path_along_best_axis_1e-16_ohm_m2": 16.3, "resistivity_times_mean_free_path_along_worst_axis_1e-16_ohm_m2": 32.1}, "ground_state": {"method": "r²SCAN", "program": "dft", "energy_above_hull_meV_per_atom": 65, "magnetic_order": "none"}, "notes_on_the_results": {"notes": ["The plasma frequency is 4.91 eV in the ab plane and 3.33 along c, with a root mean square of 4.45. On their own k-mesh, these sums have 0.22 states per eV and atom at the Fermi level.", "The resistivity times λ is 16.3 × 10⁻¹⁶ Ω m² in the ab plane and 32.1 along c, with a harmonic mean of 19.5."]}, "run_times": {"this_property": ["r²SCAN single point with band energies, 3 runs (6 atoms, 486 k-points): from 11 s (bands at 98 k-points) to 18 s (bands at 320 k-points) on 4 vCPUs (AMD EPYC), summing to 44 s.", "BoltzTraP2, band interpolation and Boltzmann transport, 2 runs (6 atoms, 5 bands): 15 s (231 irreducible k-points) and 16 s (98 irreducible k-points) on 4 vCPUs (AMD EPYC).", "Together these used 5.0 vCPU-minutes."]}}